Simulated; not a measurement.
{"formula": "BaSiB2Se6", "space_group": "P1", "property": "vacancy", "of": {"defect": "Ba vacancy", "charge": 0}, "method": {"name": "r²SCAN supercell, relaxed in a fixed cell", "program": "dft", "known_error": "In 25 pure metals the vacancy's energy was 0.3 eV from the measured one on average and up to 1.1 eV off, and five vacancies other than O's in compounds with a gap were 0.2 to 1.1 eV too low; no alloy or metallic compound was checked, and of magnetic compounds only two oxides, whose O vacancies were 0.3 and 0.9 eV too high."}, "notes": ["It is in a supercell of 60 atoms that repeats every 11.5 Å.", "In the compound the chemical potential of Ba is at most its element's, and wherever it is lower, the vacancy costs less by as much.", "Only the neutral defect was calculated, though in a crystal with a gap a charged one may cost less.", "The remaining notes are on the crystal's structure and ground state.", "The gap in r²SCAN is typically 20 to 30% too narrow, by our tests."], "caution": "Some of these results are doubtful; see the notes after them.", "structure": {"cell": {"a": 6.141, "b": 6.246, "c": 6.328, "alpha": 102.12, "beta": 98.9, "gamma": 100.71}, "sites": [["Ba", "1a", 0, 0, 0], ["Si", "1a", 0.4552, 0.2033, 0.5976], ["B", "1a", 0.1884, 0.609, 0.4348], ["B", "1a", 0.6118, 0.468, 0.195], ["Se", "1a", 0.1268, 0.3177, 0.5481], ["Se", "1a", 0.3087, 0.5653, 0.1497], ["Se", "1a", 0.3971, 0.8675, 0.696], ["Se", "1a", 0.5681, 0.1563, 0.2666], ["Se", "1a", 0.7277, 0.4254, 0.895], ["Se", "1a", 0.8834, 0.7137, 0.3986]], "relaxed_in": "r²SCAN", "starting_structure": "a guess, made by putting other elements into another crystal's structure, and relaxing or resizing it with learned potentials"}, "values": {"formation_energy_with_its_atom_put_in_its_element_eV": 7.1, "element_as": "bcc Ba (space group Im-3m)", "change_of_net_moment_muB": 0.0}, "ground_state": {"method": "r²SCAN", "program": "dft", "energy_above_hull_meV_per_atom": 10, "magnetic_order": "none"}, "notes_on_the_results": {"notes": ["With no atom moved, it would take 7.28 eV in a run without spin, and perhaps far less with spin.", "Relaxing moves the nearest atoms: 12 Se by between 0.53 Å inwards and 0.07 Å outwards; 1 B by 0.02 Å inwards. The only distance that shortens by 0.4 Å or more, to under 3.6 Å, is Se–Se, from 3.27 to 2.39 Å. One further B atom moves by 0.7 Å.", "The crystal's gap in r²SCAN is 2.65 eV, and the vacancy leaves 2.0 empty states in it, about 1.5 eV above the valence band. Further empty levels lie down to about 0.2 eV under the conduction band, and its filled levels lie up to about 0.2 eV above the valence band.", "A learned potential (PET-OMat) gave DFT its first guess, and found no other low minimum by pushing the atoms around this vacancy. Four further starting structures for DFT had a new bond between two of the vacancy's anions. One of those gave the lowest form. Also relaxed: the same site from its first guess, 0.01 eV higher (its largest move is Se's 0.14 Å); the same site from a starting structure with bonded anions, 0.11 eV higher (its largest move is Se's 0.61 Å and its shortest new contact is Se–Se at 2.41 Å)."]}, "run_times": {"this_property": ["The learned potential PET-OMat, relaxations of a supercell with a vacancy (59 atoms, 1 defect position): 27 s on 16 vCPUs (Intel Xeon).", "r²SCAN relaxation in a fixed cell, 9 runs (8 k-points): from 37 s (59 atoms, 5 steps) to 93 s (59 atoms, spin-polarised, 6 steps) on 16 vCPUs, summing to 9.3 min.", "r²SCAN single point, 22 runs: from 10 s (10 atoms, 162 k-points) to 3.0 min (59 atoms, 3×3×3 k-mesh, spin-polarised) on 16 vCPUs, summing to 20 min.", "r²SCAN single point (10 atoms, 48 k-points): 10 s on 4 vCPUs (Intel Xeon).", "Together these used 7.8 vCPU-hours.", "Its runs, timed or not, include those on the perfect crystal, but not any shared ones behind its element's energy."]}}